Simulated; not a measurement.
{"formula": "Sr2ReO3N", "space_group": "Cmcm", "property": "relaxed structure and formation energy", "method": {"name": "r²SCAN", "program": "dft", "known_error": "On oxides and halides in our tests, it missed measured formation enthalpies by 0.07 eV per atom and volumes by 1% on average. Its competing phases and elements may have used any of our builds. Put on one zero, their energies agreed within 0.13 meV per atom in nine of ten, but about one magnetic run in fifty ended in another state."}, "notes": ["A learned potential took the relaxation's first steps, and DFT finished it. No distortion of lower symmetry was looked for, except any that an order of spins or orbitals brings, so the crystal may be unstable against one.", "The values with spin–orbit coupling rest on a further run, with no atom moved and the spins started along c. All the others leave it out.", "The hull is built from a list of measured and predicted phases of these elements, in the same method. Most of those were relaxed by a learned potential and then loosely by DFT, which in a few left the potential's cell as it was.", "In our tests the cohesive energies of 22 transition metals missed by 0.4 eV per atom on average, and a compound carries its elements' errors in proportion.", "The states at the Fermi level are averaged over about 0.1 eV.", "A label such as O1 counts that element's sites, in the structure's order.", "The formation energy is relative to fcc Sr (ferromagnetic in r²SCAN, unlike the real metal; the moments lower that metal by about 8 meV per Sr atom), hcp Re, O₂ molecules and N₂ molecules.", "Our list of phases has no other structure of this formula, so none was compared.", "Without a U, r²SCAN can turn an insulating oxide or halide with moments into a metal."], "caution": "Some of these results are doubtful; see the notes after them.", "structure": {"cell": {"a": 12.852, "b": 5.514, "c": 5.475}, "sites": [["Sr", "8g", 0.1479, 0.234, 0.25], ["Re", "4c", 0, 0.7249, 0.25], ["O", "4a", 0, 0, 0], ["O", "8g", 0.1617, 0.757, 0.25], ["N", "4b", 0, 0.5, 0]], "relaxed_in": "r²SCAN", "before_relaxation": {"source": "a guess, made by putting other elements into another crystal's structure, and relaxing or resizing it with learned potentials", "space_group": "Cmcm", "cell": {"a": 12.857, "b": 5.553, "c": 5.502}, "sites": [["Sr", "8g", 0.1472, 0.2259, 0.25], ["Re", "4c", 0, 0.7189, 0.25], ["O", "4a", 0, 0, 0], ["O", "8g", 0.1609, 0.7568, 0.25], ["N", "4b", 0, 0.5, 0]]}}, "values": {"formation_energy_eV_per_atom": -2.233, "energy_above_hull_meV_per_atom": 0, "cohesive_energy_eV_per_atom": 5.73, "band_gap_eV": 0.0, "states_at_fermi_level_per_eV_per_atom": 0.29, "unenhanced_sommerfeld_coefficient_mJ_per_K2_per_mol_of_atoms": 0.68, "density_g_per_cm3": 7.25, "volume_Å3_per_atom": 13.86, "magnetic_order": "ferromagnetic", "kind_of_order_is_decided_in_this_method": false, "net_moment_μB_per_formula_unit": 0.45, "formation_energy_with_spin_orbit_eV_per_atom": -2.228, "band_gap_with_spin_orbit_eV": 0.0, "states_at_fermi_level_with_spin_orbit_per_eV_per_atom": 0.29, "dimensions_of_bonding": 3, "is_polar": false, "nearest_neighbours_Å": {"Re–N": 1.85, "Re–O": 2.04, "Sr–O": 2.45}, "neighbours": {"Sr": "7 O at 2.45 to 2.89 Å and 2 N at 2.76 Å", "Re": "2 N at 1.85 Å (96° apart) and 4 O (2 at 2.04 and 2 at 2.09 Å) [ReN₂O₄ octahedron, angles 84 to 96°]", "O1": "2 Re at 2.04 Å (180° apart) and 4 Sr at 2.67 Å", "O2": "1 Re at 2.09 Å and 5 Sr at 2.45 to 2.89 Å", "N": "2 Re at 1.85 Å (180° apart) and 4 Sr at 2.76 Å"}, "shortest_distances_of_other_pairs_Å": {"Sr–Re": 3.31, "Re–Re": 3.69, "Sr–Sr": 3.76}, "lowest_mixture_of_other_formulas": [{"formula": "SrReO2N", "space_group": "Pmma", "share_of_atoms": 0.714, "formation_energy_eV_per_atom": -1.905, "structure_is_by_analogy": true}, {"formula": "SrO", "space_group": "Fm-3m", "share_of_atoms": 0.286, "formation_energy_eV_per_atom": -2.976, "structure_is_from": "the Materials Project"}], "energy_above_that_mixture_meV_per_atom": -22}, "notes_on_the_results": {"notes": ["Through its 7 O and 2 N, Sr shares faces with 5 Sr and 4 Re, edges with 4 Sr, and corners with 8 Sr and 1 Re. Through its 4 O and 2 N, Re shares faces with 8 Sr, and corners with 2 Sr and 4 Re (Re–N/O–Re 180°).", "The relaxed crystal is itself among the listed phases, one built by analogy with a form of Sr₂TaO₃N.", "The magnetic order is undecided, since the lowest states are too close to rank with confidence. DFT often gives a metal weak moments that the real one lacks, so this one's may not be real.", "Its electrons could fill whole bands, but these overlap the next by at least 1.20 eV."]}, "run_times": {"relaxation_and_ground_state": ["The learned potential PET-MAD, first guess at the structure, which DFT may not use (14 atoms): 12 s on 4 vCPUs (AMD EPYC).", "r²SCAN single point, 2 runs (14 atoms): 10 s (200 k-points, light settings) and 11 s (48 k-points, spin-polarised) on 4 vCPUs (AMD EPYC).", "r²SCAN single point, 16 runs (spin-polarised): from 7 s (14 atoms, 200 k-points, light settings) to 27 s (28 atoms, 288 k-points) on 16 vCPUs, summing to 4.4 min.", "r²SCAN relaxation, 4 runs (spin-polarised): from 21 s (14 atoms, 200 k-points, 6 steps) to 88 s (28 atoms, 288 k-points, 5 steps) on 16 vCPUs (AMD EPYC), summing to 3.3 min.", "r²SCAN single point with band energies (14 atoms, 576 k-points, bands at 214 k-points, spin-polarised): 38 s on 16 vCPUs (AMD EPYC).", "r²SCAN single point with density of states (14 atoms, 162 k-points, 1,296-point k-mesh for the density of states, spin-polarised): 13 s on 16 vCPUs (AMD EPYC).", "r²SCAN+SOC single point with density of states (14 atoms, 162 k-points, 1,296-point k-mesh for the density of states): 72 s on 16 vCPUs (AMD EPYC).", "Together these used 2.6 vCPU-hours."]}}